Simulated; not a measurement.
{"material": "amorphous SiO₂/largely crystalline HfO₂ with an oxide layer of Mg", "family": "dipole layers between amorphous silica and largely crystalline hafnia", "design": {"dopant": "Mg", "codopant": null, "share": 50}, "added_cations_1e14_per_cm2": {"Mg": 7.26}, "method": "Learned potentials made this structure. NEP89 quenched the two films, and PET-MAD relaxed them, and then, with every mass set to 25 u, melted the middle of the stack at 5000 K, held it at 3200 K for 4.5 ps, cooled it to 1400 K in 9 ps and then to 100 K, and relaxed it. r²SCAN at 500 eV (PAW, Γ point, dipole correction) then relaxed it for up to 12 steps, towards 0.12 eV/Å. Atoms tagged 0 stayed where the potentials put them, and those tagged 2 moved as one body. A threshold shift is the vacuum step of a blank, which is the same stack with a layer of HfO₂, less this stack's.", "check_against_measurements": "This method missed its check: for six elements, differences between mean shifts were 0.32 V off, where 0.25 was allowed and predicting no change gives 0.44. That supports a large change's direction, and not its size. The other quantities are unchecked.", "limits": "There is no silicon channel, gate metal or fixed charge, and the layer was put at the interface by hand. The potentials have no explicit long-range electrostatics. PET-MAD's energies favour large dipoles more than r²SCAN's do, so it probably exaggerates differences between layers. The slab's free faces can set its gap.", "note": "This is one small glass. Its step scatters by about 0.8 V from glass to glass, so only the mean of many is a prediction. A state's shares are as the DFT code divides it among the atoms, and another division would give other shares.", "caution": "Some of these results are doubtful; see the notes after them.", "zero_of_the_shifts": "The blank only adds HfO₂ to HfO₂, which should shift nothing, yet its vacuum step lies 0.26 ± 0.05 V from that of the stack with no layer, for an unknown cause. So the zero of these shifts is unsure by about that much, and those from the blank were mostly more negative than the measured ones.", "threshold_shift_of_all_cells_V": {"mean": -0.404, "standard_error": 0.085, "cells": 128, "mean_from_the_stack_with_no_layer": -0.139}, "r2SCAN": {"vacuum_step_hafnia_less_silica_eV": -1.774, "slab_gap_eV": 3.476, "highest_filled_state_shares": {"Si": 0.04, "O": 0.95, "Hf": 0.0, "Mg": 0.02}, "lowest_empty_state_shares": {"Si": 0.0, "O": 0.39, "Hf": 0.6, "Mg": 0.0}, "threshold_shift_V": 0.266, "largest_force_left_eV_per_angstrom": 0.093, "dopants": {"Mg": {"effective_coordination_number": 4.12, "oxygen_bond_angstrom": 2.013, "share_of_its_oxygens_on_Si": 0.44, "share_of_its_oxygens_on_Hf": 0.67}}, "Si_O_Si_bridges": 38, "oxygens_on_one_Si": 20, "O_O_bonds": 0}, "structure_from_the_learned_potentials": {"cell_angstrom": [10.5, 10.5, 28.0], "elements": "Si O O O O O O Si O Si O O Si O Si Si O O O O O O O Si O Si Si Si O Si O O Si O Si O O O Si Si O O O O O O Si Si O O O O O O Si Si O O O O O Si Si O O O O Si O Si O Si O Hf Hf O Hf Hf Hf O O Hf Hf O O Hf Hf O Hf O O O O O O O Hf O Hf Hf O O O Hf O O O O O O Hf O O Hf O O O Hf O O O Hf O O O Hf O Hf O O O O O O O Hf Hf O Hf Hf O O O O O Mg O O Mg Mg Mg O Mg Mg O O O O Mg Mg", "tags": "0001010101010001011001101010100111000001011010011110001100101100101111101222212122212212112121222111122122112211111112222221122111212121122121111111111111111111", "positions_angstrom": [[4.192, 7.309, 6.216], [10.113, 2.678, 6.892], [5.676, 0.878, 5.094], [4.084, 4.606, 12.152], [7.445, 2.252, 6.599], [4.44, 7.779, 12.863], [2.158, 2.069, 6.37], [5.728, 7.985, 11.888], [2.629, 6.923, 5.988], [1.089, 1.798, 14.35], [1.363, 6.406, 8.316], [2.482, 5.794, 10.529], [7.486, 5.762, 8.55], [6.693, 7.176, 8.437], [5.198, 10.013, 5.913], [8.546, 0.273, 9.775], [8.448, 8.192, 6.349], [7.621, 5.08, 9.963], [9.487, 4.414, 17.315], [10.499, 6.681, 5.949], [5.989, 3.708, 5.226], [3.744, 3.394, 9.958], [1.352, 8.267, 10.074], [3.377, 1.341, 7.166], [2.602, 10.052, 11.975], [1.363, 6.176, 6.689], [0.771, 8.126, 18.257], [5.959, 2.256, 5.976], [6.507, 9.334, 12.357], [1.162, 3.162, 7.052], [6.44, 9.789, 6.934], [0.029, 6.052, 10.749], [1.28, 6.716, 9.913], [2.157, 8.261, 14.434], [8.837, 1.728, 7.197], [5.156, 6.067, 5.856], [8.263, 9.516, 8.752], [6.666, 4.734, 7.596], [5.213, 7.354, 9.054], [10.296, 4.95, 11.91], [4.788, 8.552, 5.31], [4.916, 1.046, 12.14], [4.863, 5.862, 9.718], [4.737, 2.256, 7.076], [7.3, 0.811, 10.785], [1.644, 3.34, 8.608], [6.424, 5.077, 6.002], [6.458, 0.44, 12.176], [7.179, 1.131, 13.46], [2.554, 1.795, 13.48], [9.751, 3.563, 11.242], [8.926, 6.031, 7.867], [8.643, 1.626, 8.804], [3.774, 10.405, 6.582], [3.486, 0.525, 12.799], [7.393, 5.367, 12.727], [4.245, 7.67, 7.814], [7.83, 5.786, 5.502], [5.259, 8.315, 10.36], [1.404, 4.589, 6.366], [9.883, 0.199, 10.643], [3.715, 8.533, 14.091], [8.938, 6.659, 6.356], [8.978, 0.225, 6.584], [0.716, 0.653, 15.414], [2.813, 1.052, 8.663], [1.153, 4.653, 12.851], [2.497, 2.404, 9.604], [1.707, 1.754, 10.803], [3.817, 4.933, 10.555], [6.668, 6.685, 12.096], [8.029, 9.513, 7.142], [1.064, 6.842, 19.178], [9.576, 1.557, 22.479], [4.328, 9.39, 21.378], [0.829, 7.951, 22.903], [6.077, 1.555, 22.48], [0.792, 3.511, 17.175], [9.576, 6.806, 22.478], [9.854, 7.617, 17.577], [2.578, 8.274, 21.086], [7.826, 9.393, 21.382], [2.577, 6.803, 22.475], [4.372, 4.555, 19.325], [0.824, 5.511, 22.845], [0.827, 4.14, 21.377], [7.897, 8.554, 17.366], [7.822, 5.513, 22.852], [6.606, 2.952, 14.245], [0.566, 9.492, 19.111], [7.828, 2.705, 22.906], [1.649, 5.421, 16.952], [6.077, 3.026, 21.09], [7.673, 6.937, 18.68], [7.828, 7.954, 22.906], [4.326, 7.952, 22.904], [7.826, 4.143, 21.38], [4.645, 2.928, 14.863], [4.178, 2.032, 16.806], [6.214, 0.655, 18.758], [4.409, 7.974, 15.494], [2.577, 3.023, 21.085], [4.325, 2.702, 22.904], [4.232, 8.876, 17.5], [7.822, 0.264, 22.854], [9.565, 0.304, 20.895], [7.966, 1.754, 18.746], [7.038, 7.424, 15.992], [0.829, 2.702, 22.903], [2.572, 0.299, 20.893], [2.592, 5.35, 18.739], [3.623, 5.525, 14.889], [4.47, 6.761, 17.839], [2.951, 4.133, 13.671], [7.766, 4.474, 19.245], [4.407, 1.551, 18.836], [10.26, 1.75, 13.467], [0.828, 9.39, 21.378], [9.576, 8.278, 21.09], [6.072, 0.303, 20.894], [0.824, 0.261, 22.847], [4.327, 4.141, 21.377], [2.574, 5.549, 20.893], [8.101, 2.686, 15.453], [1.995, 8.325, 17.168], [6.077, 6.803, 22.479], [6.071, 5.552, 20.892], [6.064, 5.636, 18.814], [0.856, 4.326, 19.236], [7.889, 9.652, 19.222], [4.327, 0.26, 22.85], [3.409, 0.157, 16.712], [6.078, 8.276, 21.091], [4.381, 9.404, 19.316], [9.565, 5.553, 20.893], [5.578, 6.152, 15.654], [9.441, 5.771, 18.778], [9.577, 3.027, 21.09], [2.577, 1.554, 22.477], [9.514, 0.524, 18.696], [4.327, 5.51, 22.848], [6.185, 4.772, 16.987], [6.096, 9.621, 17.34], [6.094, 1.873, 17.017], [9.001, 5.53, 12.804], [9.055, 0.986, 15.037], [7.052, 3.783, 12.341], [6.672, 5.176, 14.241], [7.671, 3.266, 17.361], [7.938, 3.353, 10.572], [10.482, 1.859, 11.57], [8.972, 10.263, 16.831], [1.903, 9.762, 15.752], [2.492, 1.673, 19.296], [1.427, 3.162, 15.21], [0.566, 1.768, 18.294], [3.969, 10.152, 14.12], [2.772, 3.228, 17.758], [1.393, 10.06, 10.51], [2.313, 6.76, 15.722]]}, "structure_after_r2SCAN": {"cell_angstrom": [10.5, 10.5, 28.0], "elements": "Si O O O O O O Si O Si O O Si O Si Si O O O O O O O Si O Si Si Si O Si O O Si O Si O O O Si Si O O O O O O Si Si O O O O O O Si Si O O O O O Si Si O O O O Si O Si O Si O Hf Hf O Hf Hf Hf O O Hf Hf O O Hf Hf O Hf O O O O O O O Hf O Hf Hf O O O Hf O O O O O O Hf O O Hf O O O Hf O O O Hf O O O Hf O Hf O O O O O O O Hf Hf O Hf Hf O O O O O Mg O O Mg Mg Mg O Mg Mg O O O O Mg Mg", "tags": "0001010101010001011001101010100111000001011010011110001100101100101111101222212122212212112121222111122122112211111112222221122111212121122121111111111111111111", "positions_angstrom": [[4.192, 7.309, 6.216], [10.113, 2.678, 6.892], [5.676, 0.878, 5.094], [4.172, 4.629, 12.093], [7.445, 2.252, 6.599], [4.553, 7.819, 12.82], [2.158, 2.069, 6.37], [5.811, 8.055, 11.819], [2.629, 6.923, 5.988], [1.162, 1.926, 14.235], [1.363, 6.406, 8.316], [2.505, 5.765, 10.498], [7.486, 5.762, 8.55], [6.693, 7.176, 8.437], [5.198, 10.013, 5.913], [8.614, 0.265, 9.76], [8.448, 8.192, 6.349], [7.629, 5.092, 9.972], [9.566, 4.664, 17.153], [10.499, 6.681, 5.949], [5.989, 3.708, 5.226], [3.794, 3.401, 9.9], [1.494, 8.286, 10.073], [3.377, 1.341, 7.166], [2.842, 10.093, 11.858], [1.363, 6.176, 6.689], [0.853, 8.367, 18.089], [5.959, 2.256, 5.976], [6.562, 9.409, 12.316], [1.162, 3.162, 7.052], [6.44, 9.789, 6.934], [0.061, 6.132, 10.722], [1.337, 6.741, 9.901], [2.23, 8.455, 14.276], [8.837, 1.728, 7.197], [5.156, 6.067, 5.856], [8.263, 9.516, 8.752], [6.666, 4.734, 7.596], [5.213, 7.354, 9.054], [10.345, 4.976, 11.834], [4.788, 8.552, 5.31], [5.051, 1.198, 12.084], [4.892, 5.875, 9.707], [4.737, 2.256, 7.076], [7.439, 0.862, 10.817], [1.644, 3.34, 8.608], [6.424, 5.077, 6.002], [6.557, 0.519, 12.181], [7.254, 1.201, 13.483], [2.63, 1.865, 13.388], [9.815, 3.607, 11.117], [8.926, 6.031, 7.867], [8.643, 1.626, 8.804], [3.774, 10.405, 6.582], [3.612, 0.65, 12.702], [7.448, 5.405, 12.578], [4.245, 7.67, 7.814], [7.83, 5.786, 5.502], [5.283, 8.368, 10.314], [1.404, 4.589, 6.366], [9.999, 0.199, 10.548], [3.795, 8.683, 13.951], [8.938, 6.659, 6.356], [8.978, 0.225, 6.584], [0.785, 0.805, 15.314], [2.813, 1.052, 8.663], [1.196, 4.691, 12.768], [2.532, 2.424, 9.587], [1.787, 1.782, 10.817], [3.854, 4.93, 10.516], [6.776, 6.77, 11.979], [8.029, 9.513, 7.142], [1.14, 7.089, 19.018], [9.67, 1.84, 22.3], [4.422, 9.673, 21.199], [0.923, 8.234, 22.723], [6.171, 1.838, 22.3], [0.848, 3.745, 17.024], [9.67, 7.089, 22.299], [9.944, 7.863, 17.398], [2.672, 8.557, 20.906], [7.92, 9.676, 21.202], [2.671, 7.086, 22.296], [4.469, 4.792, 19.154], [0.917, 5.794, 22.665], [0.921, 4.423, 21.197], [7.959, 8.769, 17.167], [7.916, 5.796, 22.672], [6.664, 3.066, 14.201], [0.646, 9.74, 18.933], [7.922, 2.988, 22.726], [1.7, 5.648, 16.794], [6.171, 3.309, 20.91], [7.758, 7.18, 18.485], [7.922, 8.238, 22.726], [4.42, 8.235, 22.725], [7.919, 4.426, 21.2], [4.655, 3.117, 14.74], [4.229, 2.26, 16.666], [6.284, 0.873, 18.563], [4.459, 8.145, 15.38], [2.671, 3.306, 20.905], [4.419, 2.985, 22.724], [4.316, 9.088, 17.341], [7.916, 0.547, 22.674], [9.659, 0.587, 20.715], [8.035, 1.987, 18.567], [7.103, 7.613, 15.806], [0.923, 2.985, 22.724], [2.666, 0.582, 20.714], [2.691, 5.593, 18.56], [3.665, 5.706, 14.767], [4.535, 6.995, 17.731], [3.025, 4.25, 13.618], [7.857, 4.728, 19.073], [4.511, 1.828, 18.677], [10.33, 1.881, 13.358], [0.921, 9.673, 21.198], [9.669, 8.561, 20.911], [6.166, 0.586, 20.714], [0.917, 0.544, 22.667], [4.421, 4.424, 21.197], [2.667, 5.832, 20.713], [8.218, 2.894, 15.338], [2.085, 8.542, 17.014], [6.171, 7.086, 22.299], [6.165, 5.835, 20.713], [6.15, 5.879, 18.634], [0.928, 4.58, 19.068], [7.967, 9.89, 19.045], [4.421, 0.544, 22.67], [3.486, 0.382, 16.587], [6.172, 8.56, 20.911], [4.514, 9.696, 19.137], [9.658, 5.836, 20.714], [5.647, 6.334, 15.46], [9.55, 6.029, 18.598], [9.67, 3.311, 20.911], [2.671, 1.837, 22.297], [9.58, 0.759, 18.515], [4.42, 5.793, 22.669], [6.247, 4.986, 16.822], [6.175, 9.828, 17.145], [6.158, 2.066, 16.788], [9.054, 5.538, 12.735], [9.093, 1.15, 14.899], [7.117, 3.797, 12.272], [6.703, 5.28, 14.093], [7.763, 3.513, 17.222], [7.986, 3.332, 10.488], [10.524, 1.898, 11.464], [9.032, 10.484, 16.663], [2.014, 9.955, 15.598], [2.584, 1.942, 19.131], [1.522, 3.287, 15.093], [0.631, 2.012, 18.137], [4.119, 10.287, 14.019], [2.835, 3.487, 17.621], [1.535, 10.093, 10.461], [2.337, 6.956, 15.547]]}, "notes_on_the_results": {"known_limit": "The melt's height was fixed by an assumed volume for each oxide, mostly near its crystal's, so the added thickness largely repeats that input, and says little about which volumes suit a glass. Also, the blank's own HfO₂ opens about two Si–O–Si bridges a cell, and leaves about four more oxygens on one Si, so a gain in bridges against the blank needn't mean that a layer makes any. "}, "run_times": ["melt and quench of 2 cells with the learned potential PET-MAD, 64 runs (160 atoms): 1,959 to 4,689 s each on 4 vCPUs (AMD EPYC, Intel Xeon).", "r²SCAN relaxation, 128 runs (160 atoms): 95 to 532 s each on 16 vCPUs (AMD EPYC, Intel Xeon).", "HSE06 single point, 4 runs (160 atoms): 400 to 609 s each on 16 vCPUs (AMD EPYC, Intel Xeon)."]}